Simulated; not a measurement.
{"formula": "LiCdScF6", "space_group": "P-31c", "property": "Bader charges", "method": {"name": "r²SCAN, with Bader's analysis of the density", "program": "our DFT code", "known_error": "In our tests on over 100 crystals, our DFT code's and VASP's mean charges of an element differed by 0.01 e in the median, and by about 0.3 e at most, in perchlorates, where our DFT code's match a calculation with all the electrons."}, "notes": ["A Bader charge is not an oxidation state: in a salt it's usually smaller, and in an alloy it also counts how the atoms share the space.", "Our own script averages the atoms' charges, and gives any maximum of the density on a bond between two like atoms of a non-metal or metalloid to those atoms.", "The remaining notes are on the crystal's structure and ground state.", "The gap of a halide in r²SCAN is typically 25 to 35% too narrow, by our tests."], "structure": {"cell": {"a": 5.216, "c": 9.595}, "sites": [["Li", "2c", "1/3", "2/3", 0.25], ["Cd", "2b", 0, 0, 0], ["Sc", "2d", "2/3", "1/3", 0.25], ["F", "12i", 0.0005, 0.3502, 0.6362]], "relaxed_in": "r²SCAN", "starting_structure": "a calculated one from the Alexandria database"}, "values": {"mean_charges_e": {"Li": 0.92, "Cd": 1.55, "Sc": 2.24, "F": -0.79}, "mean_basin_volumes_Å3": {"Li": 2.9, "Cd": 14.4, "Sc": 8.1, "F": 14.6}}, "ground_state": {"method": "r²SCAN", "program": "our DFT code", "energy_above_hull_meV_per_atom": 21, "magnetic_order": "none"}, "run_times": {"this_property": ["Our DFT code, r²SCAN single point with Bader charges (18 atoms, 196 k-points): 11 s on 4 vCPUs (Intel Xeon)."]}}